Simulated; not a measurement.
{"formula": "RbNaHg4", "space_group": "P6/mmm", "property": "Bader charges", "method": {"name": "r²SCAN, with Bader's analysis of the density", "program": "our DFT code", "known_error": "In our tests on over 100 crystals, our DFT code's and VASP's mean charges of an element differed by 0.01 e in the median, and by about 0.3 e at most, in perchlorates, where our DFT code's match a calculation with all the electrons."}, "notes": ["A Bader charge is not an oxidation state: in a salt it's usually smaller, and in an alloy it also counts how the atoms share the space.", "Our own script averages the atoms' charges, and gives any maximum of the density on a bond between two like atoms of a non-metal or metalloid to those atoms.", "Electrons between the atoms, as in an electride, count as an atom's unless the density has a maximum there.", "The values leave out spin–orbit coupling."], "structure": {"cell": {"a": 5.167, "c": 7.944}, "sites": [["Rb", "1a", 0, 0, 0], ["Na", "1b", 0, 0, 0.5], ["Hg", "4h", "1/3", "2/3", 0.3063]], "relaxed_in": "r²SCAN", "starting_structure": "a calculated one from the Open Quantum Materials Database"}, "values": {"mean_charges_e": {"Rb": 0.76, "Na": 0.81, "Hg": -0.39}, "mean_basin_volumes_Å3": {"Rb": 30.4, "Na": 10.4, "Hg": 35.7}}, "ground_state": {"method": "r²SCAN", "program": "our DFT code", "energy_above_hull_meV_per_atom": 0, "magnetic_order": "none"}, "run_times": {"this_property": ["Our DFT code, r²SCAN single point with Bader charges (6 atoms, 600 k-points): 17 s on 4 vCPUs (Intel Xeon)."]}}